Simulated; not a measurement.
{"formula": "CaLaMnTiO6", "space_group": "Pc", "property": "magnetic ground state among collinear orders", "method": {"name": "r²SCAN+U (U = 1.7 eV on Mn and 1.4 eV on Ti)", "program": "dft", "known_error": "On oxides and halides with a U in our tests, it told rightly whether a magnet has a net moment or is an antiferromagnet in 158 of 184, missed measured ordered moments by 0.3 μB on average, and gave an order to 10 of 11 that really have none. Its competing phases and elements may have used any of our builds. Put on one zero, their energies agreed within 0.13 meV per atom in nine of ten, but about one magnetic run in fifty ended in another state."}, "notes": ["The moments are spins alone, and a site's is that within a sphere whose radius is about 0.4 of its atom's shortest bond.", "A label such as O4 counts that element's sites, in the structure's order.", "In our tests on oxides, the gap in r²SCAN with a U missed measured ones by 0.5 eV on average, and was about as often too wide as too narrow."], "caution": "Some of these results are doubtful; see the notes after them.", "structure": {"cell": {"a": 5.531, "b": 5.605, "c": 9.324, "beta": 125.78}, "sites": [["Ca", "2a", 0, 0.2035, 0], ["La", "2a", 0.4842, 0.2826, 0.4992], ["Mn", "2a", 0.7405, 0.2503, 0.2485], ["Ti", "2a", 0.2408, 0.2504, 0.7504], ["O", "2a", 0.0008, 0.4487, 0.7921], ["O", "2a", 0.0701, 0.0304, 0.2863], ["O", "2a", 0.3994, 0.4674, 0.207], ["O", "2a", 0.4787, 0.0432, 0.7113], ["O", "2a", 0.5762, 0.2668, 0.0046], ["O", "2a", 0.9146, 0.2292, 0.4936]], "relaxed_in": "r²SCAN+U (U = 1.7 eV on Mn and 1.4 eV on Ti)", "starting_structure": "a calculated one from the Materials Project"}, "values": {"magnetic_order": "antiferromagnetic", "kind_of_order_is_decided_in_this_method": true, "net_moment_μB_per_formula_unit": 0.0, "site_moments_μB": {"Mn": [3.28, -3.28], "O4": [0.03, -0.03]}, "list_of_orders": [{"order": "the ground state's order (spins opposed in half of the Mn–Mn pairs at 5.44 Å, half at 5.48 Å, all at 5.53 Å and all at 5.61 Å)", "energy_meV_per_magnetic_atom": -3.7}, {"order": "spins opposed in all of the Mn–Mn pairs at 5.44 Å, all at 5.48 Å, none at 5.53 Å and none at 5.61 Å", "energy_meV_per_magnetic_atom": -2.2}, {"order": "spins opposed in half of the Mn–Mn pairs at 5.44 Å, half at 5.48 Å, none at 5.53 Å and none at 5.61 Å", "energy_meV_per_magnetic_atom": -0.8}, {"order": "parallel spins", "energy_meV_per_magnetic_atom": 0}]}, "ground_state": {"method": "r²SCAN+U", "program": "dft", "energy_above_hull_meV_per_atom": 26}, "notes_on_the_results": {"notes": ["By their coarse meshes of k-points, the list's energies can be several meV off.", "Spins are opposed in half of the Mn–Mn pairs at 5.44 Å and in half at 5.48 Å. The spins form alternating (1 1 −1) layers, 3.9 Å apart.", "This is the lowest state found from 12 collinear starts. The list's distances and energies, per Mn, are from rougher runs with fewer k-points, on the structure relaxed from parallel spins. With the full k-points, and relaxed only where that promised a gain, this state lies 3.6 meV per Mn below parallel spins. Relaxing this order promised next to no gain, so its structure is the one to which the parallel start relaxed. The list leaves out further states, from +0.3 up.", "The electrons with a U may settle in several states, and this is the lowest that a search found in this cell."]}}